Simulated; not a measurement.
{"material": "amorphous SiO₂/largely crystalline HfO₂ with an oxide layer of 75% Be and 25% Y", "family": "dipole layers between amorphous silica and largely crystalline hafnia", "design": {"dopant": "Be", "codopant": "Y", "share": 25}, "added_cations_1e14_per_cm2": {"Be": 5.44, "Y": 1.81}, "method": "Learned potentials made this structure. NEP89 quenched the two films, and PET-MAD relaxed them, and then, with every mass set to 25 u, melted the middle of the stack at 5000 K, held it at 3200 K for 4.5 ps, cooled it to 1400 K in 9 ps and then to 100 K, and relaxed it. r²SCAN at 500 eV (PAW, Γ point, dipole correction) then relaxed it for up to 12 steps, towards 0.12 eV/Å. Atoms tagged 0 stayed where the potentials put them, and those tagged 2 moved as one body. The undoped stacks' and crystalline oxides' values were calculated beforehand in the DFT code, with the same PAW files. A threshold shift is the vacuum step of a blank, which is the same stack with a layer of HfO₂, less this stack's.", "check_against_measurements": "This method missed its check: for six elements, differences between mean shifts were 0.32 V off, where 0.25 was allowed and predicting no change gives 0.44. That supports a large change's direction, and not its size. The other quantities are unchecked. No measured shift was compared for Be. Measured with Y alone, in other stacks: −0.14 V for 0.1 nm of its oxide, and −0.22 V for 0.7 nm (Zheng et al., IEEE Transactions on Electron Devices, 2022).", "limits": "There is no silicon channel, gate metal or fixed charge, and the layer was put at the interface by hand. The potentials have no explicit long-range electrostatics. PET-MAD's energies favour large dipoles more than r²SCAN's do, so it probably exaggerates differences between layers. The slab's free faces can set its gap. The melt's height is fixed by an assumed volume for each oxide, which the added thickness mostly repeats.", "note": "This is one small glass. Its step scatters from glass to glass by 0.6 to 1.2 V, depending on the layer, so only the mean of many is a prediction. A state's shares are as the DFT code divides it among the atoms, and another division would give other shares.", "zero_of_the_shifts": "The blank only adds HfO₂ to HfO₂, which should shift nothing, yet its vacuum step lies 0.26 ± 0.05 V from that of the stack with no layer, for an unknown cause. So the zero of these shifts is unsure by about that much, and those from the blank were mostly more negative than the measured ones. This layer's mean shift is negative from the blank and positive from the stack with no layer, so the calculation doesn't show which way it moves a threshold.", "threshold_shift_of_all_cells_V": {"mean": -0.084, "standard_error": 0.073, "cells": 128, "mean_from_the_stack_with_no_layer": 0.18}, "r2SCAN": {"vacuum_step_hafnia_less_silica_eV": -1.883, "slab_gap_eV": 4.223, "highest_filled_state_shares": {"O": 0.96, "Si": 0.02, "Hf": 0.01, "Be": 0.01, "Y": 0.0}, "lowest_empty_state_shares": {"O": 0.37, "Si": 0.0, "Hf": 0.62, "Be": 0.0, "Y": 0.0}, "threshold_shift_V": 0.106, "largest_force_left_eV_per_angstrom": 0.083, "dopants": {"Be": {"effective_coordination_number": 3.05, "oxygen_bond_angstrom": 1.555, "share_of_its_oxygens_on_Si": 0.62, "share_of_its_oxygens_on_Hf": 0.56}, "Y": {"effective_coordination_number": 3.95, "oxygen_bond_angstrom": 2.214, "share_of_its_oxygens_on_Si": 0.67, "share_of_its_oxygens_on_Hf": 0.33}}, "Si_O_Si_bridges": 40, "oxygens_on_one_Si": 16, "O_O_bonds": 0}, "structure_from_the_learned_potentials": {"cell_angstrom": [10.5, 10.5, 29.0], "elements": "O O Si O Si Si Si O O O O Si O O O O O O O Si O Si O Si O Si Si O O Si O Si O O O O O Si O O Si O Si Si O O Si O O O O Si Si O O O Si O Si O O O O O O O O Si O Si Si O O O O O Hf O O Hf Hf Hf O O Hf O O O O O Hf O O Hf Hf Hf Hf O O O O O Hf O Hf O O O Hf O O O O O O O Hf Hf Hf Hf Hf O Hf Hf O O O O O O Hf O O Hf O O O Hf O O Hf O O O O Be O O Be O Y O O Be O O Be Y Be Be O", "tags": "10101110010010010110101010010010010000111011101000000100111001110110001011212111111121122221121212111121122121122222111111212111111121111221111111111111111111111", "positions_angstrom": [[3.543, 1.255, 10.32], [4.858, 1.587, 7.962], [4.888, 6.734, 9.839], [4.294, 5.002, 7.04], [0.327, 3.14, 11.727], [2.832, 0.228, 11.467], [4.642, 6.172, 14.498], [9.667, 4.363, 6.444], [8.791, 8.791, 8.588], [3.424, 9.288, 11.542], [9.619, 6.216, 8.108], [8.195, 3.984, 7.065], [3.948, 5.61, 10.525], [8.882, 0.385, 5.493], [7.023, 5.058, 6.709], [10.05, 4.026, 10.633], [2.601, 3.229, 6.228], [3.889, 3.64, 12.353], [5.526, 8.685, 13.2], [2.325, 1.642, 6.329], [0.381, 3.811, 13.28], [7.65, 1.052, 6.339], [6.176, 3.866, 13.557], [9.894, 7.629, 8.844], [10.262, 8.69, 15.002], [5.708, 5.776, 7.297], [1.197, 8.036, 6.568], [9.982, 6.162, 12.653], [0.794, 8.129, 8.166], [0.125, 5.529, 7.014], [5.538, 7.738, 10.946], [8.999, 10.402, 8.593], [2.305, 1.253, 7.932], [1.758, 2.941, 11.142], [0.942, 1.291, 5.586], [7.701, 0.554, 7.891], [5.988, 5.991, 8.884], [3.509, 1.893, 8.839], [9.693, 9.91, 12.734], [7.977, 7.739, 12.23], [3.588, 5.21, 12.032], [0.524, 9.231, 5.716], [9.631, 10.015, 14.376], [7.267, 2.921, 12.849], [0.958, 5.813, 14.855], [8.339, 3.732, 8.662], [0.742, 5.439, 13.329], [3.242, 3.494, 8.848], [4.696, 9.592, 7.405], [5.389, 7.23, 6.635], [7.774, 2.646, 6.286], [4.857, 0.524, 6.704], [4.173, 8.086, 7.313], [8.161, 5.708, 10.632], [3.883, 7.493, 8.806], [3.593, 0.827, 5.72], [8.49, 4.177, 10.24], [7.762, 4.403, 16.93], [9.019, 6.799, 11.517], [1.544, 5.079, 7.674], [6.196, 0.616, 5.805], [1.254, 0.067, 11.166], [7.65, 3.261, 11.309], [10.036, 7.492, 10.441], [0.556, 6.672, 5.947], [9.283, 0.253, 10.144], [2.072, 5.638, 12.415], [10.387, 0.167, 6.073], [2.803, 8.039, 6.452], [2.924, 4.26, 7.443], [10.185, 0.305, 11.494], [10.269, 0.291, 7.683], [5.008, 2.742, 20.245], [8.48, 0.968, 20.696], [6.071, 4.493, 21.683], [2.923, 4.506, 18.98], [1.796, 6.239, 22.66], [2.314, 9.58, 16.919], [7.468, 6.174, 19.004], [1.325, 6.16, 19.108], [7.032, 9.965, 16.697], [3.353, 4.525, 16.916], [6.408, 1.468, 12.917], [8.474, 7.975, 20.66], [9.481, 0.991, 22.438], [7.584, 2.732, 19.064], [1.8, 3.26, 16.912], [6.069, 0.992, 21.69], [8.267, 2.74, 22.785], [3.126, 7.991, 22.622], [6.959, 6.245, 21.065], [9.964, 2.769, 17.889], [9.91, 6.221, 18.067], [1.796, 9.736, 22.664], [4.08, 8.015, 20.814], [6.959, 2.742, 21.066], [1.468, 2.777, 18.863], [8.265, 6.235, 22.78], [5.189, 9.544, 15.863], [2.528, 9.789, 20.773], [5.0, 3.598, 17.378], [8.212, 1.13, 16.958], [9.483, 4.491, 22.425], [3.267, 1.251, 12.694], [6.612, 2.566, 17.185], [3.122, 0.989, 22.611], [0.044, 2.733, 21.722], [2.506, 6.268, 20.809], [6.959, 9.743, 21.068], [8.452, 4.504, 20.693], [0.573, 7.996, 19.463], [8.264, 9.737, 22.791], [0.044, 6.238, 21.724], [0.043, 9.737, 21.733], [6.068, 7.993, 21.692], [0.756, 4.486, 23.498], [4.048, 4.476, 20.779], [4.036, 0.994, 20.737], [3.882, 0.43, 16.82], [8.967, 4.471, 18.703], [6.697, 6.196, 16.983], [7.662, 8.002, 17.011], [9.481, 7.991, 22.434], [9.042, 8.036, 18.683], [3.124, 4.493, 22.61], [2.275, 6.425, 17.288], [0.606, 0.989, 19.384], [3.071, 0.991, 18.685], [6.249, 1.746, 15.357], [4.615, 6.111, 12.891], [4.775, 2.391, 13.9], [5.034, 9.751, 20.262], [0.756, 0.991, 23.507], [9.15, 0.927, 18.735], [8.382, 2.512, 14.006], [3.76, 7.543, 14.874], [0.412, 4.41, 19.539], [1.795, 2.738, 22.658], [0.755, 7.985, 23.505], [7.657, 9.765, 18.939], [1.582, 9.708, 18.842], [4.793, 6.313, 17.454], [5.696, 0.74, 17.723], [2.523, 2.689, 20.771], [10.009, 1.808, 12.023], [4.916, 8.651, 14.606], [3.62, 1.752, 15.446], [6.122, 6.432, 15.085], [3.611, 7.168, 17.836], [10.468, 0.809, 14.92], [1.554, 7.777, 15.56], [3.93, 4.803, 15.012], [3.216, 8.108, 18.945], [4.642, 8.601, 11.939], [4.981, 6.242, 20.307], [10.054, 9.688, 18.009], [6.538, 7.933, 12.261], [10.17, 2.74, 15.396], [3.055, 2.53, 11.708], [7.345, 1.183, 14.323], [8.002, 10.256, 14.785]]}, "structure_after_r2SCAN": {"cell_angstrom": [10.5, 10.5, 29.0], "elements": "O O Si O Si Si Si O O O O Si O O O O O O O Si O Si O Si O Si Si O O Si O Si O O O O O Si O O Si O Si Si O O Si O O O O Si Si O O O Si O Si O O O O O O O O Si O Si Si O O O O O Hf O O Hf Hf Hf O O Hf O O O O O Hf O O Hf Hf Hf Hf O O O O O Hf O Hf O O O Hf O O O O O O O Hf Hf Hf Hf Hf O Hf Hf O O O O O O Hf O O Hf O O O Hf O O Hf O O O O Be O O Be O Y O O Be O O Be Y Be Be O", "tags": "10101110010010010110101010010010010000111011101000000100111001110110001011212111111121122221121212111121122121122222111111212111111121111221111111111111111111111", "positions_angstrom": [[3.55, 1.229, 10.309], [4.858, 1.587, 7.962], [4.888, 6.731, 9.822], [4.294, 5.002, 7.04], [0.332, 3.118, 11.7], [2.821, 0.198, 11.442], [4.61, 6.192, 14.403], [9.667, 4.363, 6.444], [8.791, 8.791, 8.588], [3.385, 9.246, 11.552], [9.619, 6.216, 8.108], [8.195, 3.984, 7.065], [3.943, 5.591, 10.461], [8.882, 0.385, 5.493], [7.023, 5.058, 6.709], [10.044, 4.009, 10.625], [2.601, 3.229, 6.228], [3.883, 3.622, 12.279], [5.529, 8.716, 13.153], [2.325, 1.642, 6.329], [0.394, 3.797, 13.248], [7.65, 1.052, 6.339], [6.149, 3.859, 13.531], [9.894, 7.629, 8.844], [10.178, 8.648, 14.967], [5.708, 5.776, 7.297], [1.197, 8.036, 6.568], [9.972, 6.134, 12.635], [0.794, 8.129, 8.166], [0.125, 5.529, 7.014], [5.539, 7.741, 10.919], [8.999, 10.402, 8.593], [2.305, 1.253, 7.932], [1.75, 2.894, 11.101], [0.942, 1.291, 5.586], [7.701, 0.554, 7.891], [5.988, 5.991, 8.884], [3.509, 1.893, 8.839], [9.682, 9.874, 12.686], [7.972, 7.727, 12.236], [3.574, 5.191, 11.96], [0.524, 9.231, 5.716], [9.577, 9.975, 14.322], [7.23, 2.919, 12.802], [1.01, 5.83, 14.788], [8.339, 3.732, 8.662], [0.752, 5.425, 13.279], [3.242, 3.494, 8.848], [4.696, 9.592, 7.405], [5.389, 7.23, 6.635], [7.774, 2.646, 6.286], [4.857, 0.524, 6.704], [4.173, 8.086, 7.313], [8.161, 5.708, 10.62], [3.883, 7.493, 8.806], [3.593, 0.827, 5.72], [8.489, 4.181, 10.228], [7.686, 4.452, 16.838], [9.014, 6.796, 11.51], [1.544, 5.079, 7.674], [6.196, 0.616, 5.805], [1.246, 0.049, 11.135], [7.63, 3.265, 11.276], [10.032, 7.496, 10.442], [0.556, 6.672, 5.947], [9.272, 0.268, 10.136], [2.056, 5.612, 12.327], [10.387, 0.167, 6.073], [2.803, 8.039, 6.452], [2.924, 4.26, 7.443], [10.183, 0.296, 11.472], [10.269, 0.291, 7.683], [4.937, 2.799, 20.132], [8.4, 1.024, 20.589], [5.993, 4.548, 21.569], [2.862, 4.556, 18.862], [1.718, 6.294, 22.546], [2.253, 9.618, 16.822], [7.404, 6.224, 18.905], [1.26, 6.219, 18.996], [6.968, 10.026, 16.614], [3.278, 4.563, 16.799], [6.372, 1.47, 12.848], [8.4, 8.034, 20.548], [9.403, 1.045, 22.324], [7.513, 2.78, 18.956], [1.742, 3.282, 16.814], [5.991, 1.047, 21.576], [8.189, 2.795, 22.671], [3.048, 8.046, 22.508], [6.881, 6.3, 20.951], [9.904, 2.822, 17.808], [9.846, 6.276, 17.974], [1.718, 9.791, 22.55], [4.006, 8.071, 20.707], [6.882, 2.796, 20.952], [1.4, 2.836, 18.765], [8.187, 6.29, 22.666], [5.13, 9.559, 15.804], [2.454, 9.834, 20.664], [4.924, 3.619, 17.238], [8.167, 1.193, 16.856], [9.405, 4.546, 22.311], [3.25, 1.227, 12.666], [6.559, 2.62, 17.074], [3.044, 1.044, 22.497], [-0.034, 2.788, 21.608], [2.434, 6.319, 20.7], [6.881, 9.798, 20.954], [8.376, 4.552, 20.582], [0.503, 8.051, 19.356], [8.187, 9.792, 22.677], [-0.034, 6.293, 21.61], [-0.035, 9.791, 21.619], [5.991, 8.047, 21.578], [0.678, 4.541, 23.384], [3.975, 4.532, 20.673], [3.964, 1.05, 20.626], [3.836, 0.461, 16.754], [8.904, 4.526, 18.6], [6.64, 6.254, 16.881], [7.594, 8.055, 16.92], [9.403, 8.046, 22.32], [8.978, 8.093, 18.577], [3.046, 4.547, 22.496], [2.216, 6.48, 17.184], [0.539, 1.048, 19.288], [3.01, 1.03, 18.597], [6.202, 1.688, 15.289], [4.593, 6.117, 12.8], [4.737, 2.388, 13.843], [4.962, 9.806, 20.151], [0.678, 1.046, 23.393], [9.087, 0.988, 18.64], [8.338, 2.486, 13.951], [3.738, 7.568, 14.769], [0.345, 4.47, 19.444], [1.717, 2.793, 22.544], [0.677, 8.04, 23.391], [7.59, 9.821, 18.833], [1.512, 9.763, 18.734], [4.735, 6.359, 17.343], [5.644, 0.798, 17.654], [2.453, 2.75, 20.662], [10.017, 1.79, 12.025], [4.902, 8.663, 14.548], [3.568, 1.773, 15.377], [6.089, 6.457, 14.984], [3.551, 7.21, 17.721], [10.433, 0.755, 14.867], [1.534, 7.821, 15.448], [3.885, 4.83, 14.907], [3.158, 8.149, 18.834], [4.639, 8.594, 11.906], [4.912, 6.296, 20.196], [9.987, 9.751, 17.917], [6.538, 7.953, 12.226], [10.128, 2.693, 15.316], [3.053, 2.496, 11.659], [7.296, 1.161, 14.239], [7.957, 10.245, 14.707]]}, "run_times": ["melt and quench of 2 cells with the learned potential PET-MAD, 64 runs (161 atoms): 2,073 to 7,025 s each on 4 vCPUs (AMD EPYC, Intel Xeon).", "r²SCAN relaxation, 128 runs (161 atoms): 112 to 794 s each on 16 vCPUs (AMD EPYC, Intel Xeon).", "HSE06 single point, 4 runs (161 atoms): 350 to 705 s each on 16 vCPUs (AMD EPYC, Intel Xeon)."]}